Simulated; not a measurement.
{"formula": "Eu2SnS4", "space_group": "Pbam", "property": "plasma frequency and Fermi velocity", "method": {"name": "r²SCAN+rVV10", "program": "The DFT code and BoltzTraP2 26.3.1", "known_error": "In our tests on 28 metals, its plasma frequencies missed the measured ones by 13% in the median and were mostly too high, most of all in the magnets Fe and FeSn, at 1.7 and 2.6 times the measured."}, "notes": ["BoltzTraP2 interpolated the bands from 1884 irreducible k-points. The sums over the Fermi surface are at 300 K, without spin–orbit coupling. The plasma frequency is Drude's, unscreened. All electrons are taken to have one mean free path λ, which isn't calculated. Correlations that make electrons heavier are left out.", "These are the figures of the magnetic order that is given, and can change much with that order.", "The remaining notes are on the crystal's structure and ground state.", "r²SCAN can make the volume of a compound of divalent Eu 5% too small."], "caution": "Some of these results are doubtful; see the notes after them.", "values": {"plasma_frequency_eV": 1.21, "rms_fermi_velocity_1e5_m_per_s": 1.46, "resistivity_times_mean_free_path_1e-16_ohm_m2": 75.4, "lowest_plasma_frequency_eV": 0.98, "highest_plasma_frequency_eV": 1.32, "resistivity_times_mean_free_path_along_best_axis_1e-16_ohm_m2": 51.8, "resistivity_times_mean_free_path_along_worst_axis_1e-16_ohm_m2": 163}, "structure": {"cell": {"a": 7.179, "b": 11.465, "c": 4.062}, "sites": [["Eu", "4g", 0.0902, 0.3182, 0], ["Sn", "2b", 0, 0, 0.5], ["S", "4g", 0.233, 0.0536, 0], ["S", "4h", 0.1288, 0.794, 0.5]], "relaxed_in": "r²SCAN+rVV10", "starting_structure": "a measured one from the Crystallography Open Database"}, "ground_state": {"method": "r²SCAN+rVV10", "program": "dft", "energy_above_hull_meV_per_atom": 16, "magnetic_order": "antiferromagnetic"}, "notes_on_the_results": {"notes": ["The plasma frequency is 1.32 eV along c, 1.30 along a and 0.98 along b, with a root mean square of 1.21. On their own k-mesh, these sums have 0.62 states per eV and atom at the Fermi level.", "The resistivity times λ is 51.8 × 10⁻¹⁶ Ω m² along c, 69.7 along a and 163 along b, with a harmonic mean of 75.4.", "r²SCAN+rVV10 puts europium's filled 4f states too high, so the real crystal may be a semiconductor, with no Fermi surface.", "The remaining notes are on the crystal's structure and ground state.", "Its volume ends 10% smaller than in the measured structure from which it began, which is beyond the usual error.", "The crystal's relaxation began in space group Pnma with 28 atoms in the primitive cell, and ended within 0.03 Å of the higher symmetry of space group Pbam.", "Learned potentials relaxed some other structures of this formula and put them higher, and DFT didn't calculate them, so one may still be lower.", "r²SCAN puts europium's filled 4f states too high, which often closes a gap. In that functional the crystal's electrons nearly fill whole bands, so the real one may well be a semiconductor.", "Spin–orbit coupling takes the ground state's density of states at the Fermi level from 0.65 to 1.17 per eV per atom. So large a change may come from a sharp peak, and is then unreliable.", "r²SCAN+rVV10 can choose the wrong magnetic order in a metal."]}, "run_times": {"this_property": ["r²SCAN+rVV10 single point with band energies, 13 runs (14 atoms, 270 k-points, spin-polarised): from 41 s (bands at 54 k-points) to 98 s (bands at 320 k-points) on 16 vCPUs (AMD EPYC), summing to 17 min.", "BoltzTraP2, band interpolation and Boltzmann transport, 5 runs (14 atoms, 32 bands): from 5 s (120 irreducible k-points) to 31 s (1,884 irreducible k-points) on 4 vCPUs (AMD EPYC), summing to 61 s.", "Together these used 4.6 vCPU-hours."]}}